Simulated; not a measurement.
{"step": "O–H → H on another O, sought towards the channel's middle, in a cell of charge +1", "site": "one of the stack's own O atoms", "place": "5.2 Å into the amorphous Al₂O₃ from interface 2, amorphous In₃GaZn₂O₈ over amorphous Al₂O₃", "stack": "amorphous Al₂O₃ on amorphous In₃GaZn₂O₈", "series": ["a proton's hop in amorphous Al₂O₃, towards the channel's middle, in a stack of amorphous Al₂O₃ on amorphous In₃GaZn₂O₈, by its depth at interface 2, amorphous In₃GaZn₂O₈ over amorphous Al₂O₃"], "model": "The clean cell has 270 atoms and is 11.0 × 11.0 Å in the plane. It repeats 15 Å of amorphous In₃GaZn₂O₈ and 12 Å of amorphous Al₂O₃, with no vacuum. The periodic stack has 15 Å of amorphous In₃GaZn₂O₈ and 12 Å of amorphous Al₂O₃, with two abrupt interfaces and no hydrogen. Both glasses were melted and quenched together, with walls to keep their cations from mixing, on the learned potential NEP89, and then annealed on the learned potential PET-MAD, while a restraint kept the layers from polarising along the normal. This one was chosen from 8 that r²SCAN relaxed, by their energies, gaps, built-in fields and odd coordinations. It was quenched as InGaZnO₄, and In then replaced half of the Ga, evenly in depth and on the sites with more neighbours. r²SCAN aged it by keeping whichever of 882 local disturbances lowered it, and relaxed its atoms and its period at a fixed area. The glass rearranged on that replacement, with atoms moving by up to 2.1 Å, so a site may have other neighbours than in the InGaZnO₄ stack. It is one model of many possible local structures.", "method": "Plane-wave PAW DFT in our DFT code, with waves that fade out about a cutoff of 510 eV and end at 561, the one k-point (¼, ¼, ¼) and 0.01 eV of Gaussian smearing. A model of springs sketched routes for this step, with its possible partners and the sides from which they meet. A learned potential followed those, and proposed 2 routes. The meta-GGA r²SCAN took a single point at each one's top, and relaxed the ends of the lowest 1, with all atoms free in a fixed lattice. It ran a climbing-image nudged elastic band of five inner images on 1 of them. The screened hybrid HSE06 then relaxed that route's ends and band again. The values in the double range-separated hybrid HISS are single points on HSE06's structures. A charge's periodic images are removed by this study's own solution of Komsa and Pasquarello's model for layered dielectrics. A band edge is the bulk's in the same functional, lined up by the potential in its layer. Every functional's start, top and end were solved with a search for lower electronic states. This is one step at one site of one model, and another mechanism can be lower. The energies have no vibrations, tunnelling or temperature.", "known_errors": "Against 10 measured activation energies of H₂'s reaction with dangling bonds and of the H's loss, with zero-point terms, HSE06 was 0.35 eV off on average (16% of their size). That missed our marks, but beat predicting no change between like cases. The others' mean misses were: HISS 0.36 eV (17%), r²SCAN 0.39 eV (18%). At the Si and Ge of a channel, its barriers counted from H₂ in the gas were on average 0.33 eV too low (21%), and its energies to free an H atom 0.48 eV too high (18%). Some of the measured barriers count from H₂ dissolved in the oxide, which could move that first error by 0.1 eV (6%) either way. Those are all in Si, SiGe, SiC or SiO₂, and no other material's, passivant's or step's energy was checked. In 162 cases drawn at random, a wider search from another seed found a top over 0.1 eV lower in r²SCAN for 11, by up to 1.05 eV (65% of its barrier). In 124 cases, VASP's r²SCAN barrier on the same structures differed by 0.01 eV on average (0.9%).", "conventions": "The reaction energy is the end's less the start's. Each is this route's own local minimum, with the reactants or the products side by side, and their lowest form can lie well under it. Atoms keep their numbers in the clean stack, but for added ones and the site's own H, which follow those, and z runs across the layers. Each near atom is given in one periodic image, so a bond may cross the cell's edge. An IAO charge is an atom's charge in our DFT code's intrinsic atomic orbitals. This thin cell's gap is wider than the bulk's, so it can hold a carrier on atoms that it would leave in a thick layer.", "bonds_in_HSE06": {"broken": ["O71–H271", "Al161–O255"], "formed": ["O71–Al159", "O255–H271"]}, "barrier_eV": {"HSE06": 0.11, "HISS": 0.13, "r²SCAN": 0.1}, "reverse_barrier_eV": {"HSE06": 0.14, "HISS": 0.16, "r²SCAN": 0.13}, "reaction_energy_eV": {"HSE06": -0.03, "HISS": -0.03, "r²SCAN": -0.02}, "agreement_of_the_functionals": {"spread_of_the_barrier": "0.03 eV, or 27% of HSE06's barrier", "all_give_the_reaction_energy_one_sign": true}, "paths": {"HSE06": {"distance_along_it_angstrom": [0.0, 0.24, 0.5, 0.78, 1.03, 1.32, 1.58], "uncorrected_energy_eV": [0.0, 0.01, 0.02, 0.04, 0.1, -0.01, -0.04], "lengths_angstrom": {"O71–Al159": [2.6, 2.55, 2.51, 2.4, 2.27, 2.08, 1.99], "O71–H271": [0.99, 1.0, 1.01, 1.04, 1.2, 1.52, 1.69], "Al161–O255": [2.19, 2.31, 2.45, 2.58, 2.6, 2.63, 2.66], "O255–H271": [1.66, 1.6, 1.55, 1.46, 1.21, 1.02, 0.99]}}, "r²SCAN": {"distance_along_it_angstrom": [0.0, 0.24, 0.5, 0.77, 1.01, 1.31, 1.59], "uncorrected_energy_eV": [0.0, 0.01, 0.02, 0.05, 0.1, 0.0, -0.03], "lengths_angstrom": {"O71–Al159": [2.62, 2.56, 2.5, 2.4, 2.27, 2.08, 1.99], "O71–H271": [0.99, 1.0, 1.02, 1.05, 1.2, 1.53, 1.71], "Al161–O255": [2.16, 2.26, 2.41, 2.54, 2.57, 2.6, 2.62], "O255–H271": [1.68, 1.62, 1.55, 1.45, 1.22, 1.03, 1.0]}}}, "hydrogen's_vibrations_in_r²SCAN": {"moving_atoms_with_all_others_held": ["H271"], "harmonic_modes_per_cm": {"start": [826, 1122, 3146], "top": ["322i", 1341, 1533], "end": [791, 1201, 3056]}, "zero_point_energy_to_add_eV": {"barrier": {"H": -0.138, "D": -0.097}, "reverse_barrier": {"H": -0.135, "D": -0.095}, "reaction_energy": {"H": -0.003, "D": -0.002}}}, "electrons_in_HSE06": {"gap of amorphous In₃GaZn₂O₈, eV": 2.26, "start": {"iao_charges": {"H271": 0.39, "O71": -0.77, "O255": -0.88}}, "top": {"iao_charges": {"H271": 0.37, "O71": -0.82, "O255": -0.84}}, "end": {"iao_charges": {"H271": 0.39, "O71": -0.88, "O255": -0.76}}}, "ends_in_HSE06": {"start": [{"atom": "H271", "bonds_angstrom": {"O71": 0.989}}, {"atom": "O71", "bonds_angstrom": {"H271": 0.989, "Al145": 1.874, "Al161": 1.903}, "bond_angles_degrees": [88.3, 100.6, 166.8]}, {"atom": "O255", "bonds_angstrom": {"Al191": 1.78, "Al175": 1.788, "Al161": 2.193}, "bond_angles_degrees": [119.5, 120.2, 120.3]}], "end": [{"atom": "H271", "bonds_angstrom": {"O255": 0.994}}, {"atom": "O71", "bonds_angstrom": {"Al161": 1.846, "Al145": 1.888, "Al159": 1.991}, "bond_angles_degrees": [92.1, 113.3, 150.3]}, {"atom": "O255", "bonds_angstrom": {"H271": 0.994, "Al191": 1.812, "Al175": 1.821}, "bond_angles_degrees": [97.8, 112.2, 128.0]}]}, "near_atoms_in_HSE06_angstrom": {"start": {"H271": [-0.01, -0.27, -0.36], "O71": [0.85, -0.53, -0.78], "O255": [-0.42, 0.95, 0.68], "Al161": [1.54, 1.17, -0.27], "Al191": [-0.62, -0.17, 2.04], "Al145": [0.34, -2.1, -1.66], "O86": [0.84, -1.19, 2.13], "Al175": [-1.81, 1.91, 0.09], "Al159": [1.83, -2.14, 1.0], "O235": [-1.98, -1.17, 1.49], "O244": [2.46, 1.26, 1.28], "O223": [-2.9, 0.72, -0.64], "O217": [1.24, 2.86, -0.69], "O211": [-1.37, -2.71, -1.16], "O219": [0.87, -3.11, -0.18], "Al144": [-3.37, -0.49, 0.55], "O125": [-1.28, 3.18, -1.0], "O137": [-0.53, -1.65, -3.15], "O79": [2.79, 1.09, -1.65], "O73": [0.22, 2.73, 2.53], "O251": [3.42, -1.35, 1.19], "O199": [1.78, -2.96, -2.39], "O123": [-2.87, 2.71, 1.25]}, "top, those over 0.1 Å from the start": {"H271": [0.0, 0.0, 0.0], "O71": [0.92, -0.54, -0.55], "O255": [-0.58, 0.79, 0.72], "Al161": [1.77, 1.11, -0.35], "Al191": [-0.73, -0.3, 2.11], "Al145": [0.33, -2.02, -1.59], "Al159": [1.77, -2.02, 0.93], "O235": [-2.08, -1.27, 1.54], "O137": [-0.51, -1.56, -3.09], "O79": [2.9, 0.99, -1.71], "O73": [0.23, 2.77, 2.36]}, "end, those over 0.1 Å from the start": {"H271": [-0.31, 0.17, 0.07], "O71": [1.05, -0.63, -0.52], "O255": [-0.63, 0.82, 0.75], "Al161": [1.78, 1.06, -0.35], "Al191": [-0.75, -0.31, 2.16], "Al145": [0.36, -2.02, -1.59], "Al175": [-1.92, 1.92, 0.08], "Al159": [1.73, -1.91, 0.84], "O235": [-2.08, -1.27, 1.53], "O217": [1.28, 2.75, -0.71], "O137": [-0.49, -1.55, -3.08], "O79": [2.9, 1.01, -1.72], "O73": [0.22, 2.75, 2.38]}}, "run_times": ["r²SCAN relaxation in our DFT code (270 atoms): 64 s on 16 vCPUs (AMD EPYC).", "r²SCAN single point with a search for lower states in our DFT code, 4 runs (270 to 271 atoms): 129 to 220 s each on 16 vCPUs (AMD EPYC).", "sketches of the reaction's routes from a model of springs: 6 s on 2 vCPUs (AMD EPYC).", "searches for saddles and their ends with a learned potential, and not DFT (271 atoms): 12 s on one shared H100.", "r²SCAN single point in our DFT code, 2 runs (271 atoms): 63 to 64 s each on 16 vCPUs (AMD EPYC).", "r²SCAN relaxation of a reaction's end in our DFT code, 2 runs (271 atoms): 113 to 156 s each on 16 vCPUs (AMD EPYC).", "r²SCAN elastic band in our DFT code (271 atoms): 850 s on 16 vCPUs (AMD EPYC).", "HSE06 relaxation in our DFT code (270 atoms): 32 s on one H200.", "HSE06 single point with a search for lower states in our DFT code (270 atoms): 598 s on 32 vCPUs (AMD EPYC).", "HSE06 relaxation of a reaction's end in our DFT code (271 atoms): 17 s on one H100.", "HSE06 relaxation of a reaction's end in our DFT code (271 atoms): 15 s on one H200.", "HSE06 elastic band in our DFT code (271 atoms): 88 s on one H100.", "HSE06 single point with a search for lower states in our DFT code, 2 runs (271 atoms): 38 to 45 s each on one H100.", "HSE06 single point with a search for lower states in our DFT code (271 atoms): 36 s on one H200.", "HISS single point with a search for lower states in our DFT code, 2 runs (271 atoms): 51 to 77 s each on one H200.", "HISS single point with a search for lower states in our DFT code (270 atoms): 909 s on 32 vCPUs (Intel Xeon).", "HISS single point with a search for lower states in our DFT code (271 atoms): 56 s on one H100.", "r²SCAN displacements of hydrogen in our DFT code, 3 runs (271 atoms): 219 to 233 s each on 16 vCPUs (AMD EPYC)."]}